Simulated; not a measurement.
{"formula": "LaPdPt2Ga2", "space_group": "Cmmm", "property": "plasma frequency and Fermi velocity", "method": {"name": "r²SCAN", "program": "The DFT code and BoltzTraP2 26.3.1", "known_error": "In our tests on 28 metals, its plasma frequencies missed the measured ones by 13% in the median and were mostly too high, most of all in the magnets Fe and FeSn, at 1.7 and 2.6 times the measured."}, "notes": ["BoltzTraP2 interpolated the bands from 326 irreducible k-points. The sums over the Fermi surface are at 300 K, without spin–orbit coupling. The plasma frequency is Drude's, unscreened. All electrons are taken to have one mean free path λ, which isn't calculated. Correlations that make electrons heavier are left out."], "structure": {"cell": {"a": 5.626, "b": 9.774, "c": 3.994}, "sites": [["La", "2a", 0, 0, 0], ["Pd", "2c", 0.5, 0, 0.5], ["Pt", "4f", 0.25, 0.25, 0.5], ["Ga", "4i", 0, 0.3326, 0]], "relaxed_in": "r²SCAN", "starting_structure": "a calculated one from the Open Quantum Materials Database"}, "values": {"plasma_frequency_eV": 5.38, "rms_fermi_velocity_1e5_m_per_s": 7.3, "resistivity_times_mean_free_path_1e-16_ohm_m2": 13.0, "lowest_plasma_frequency_eV": 3.62, "highest_plasma_frequency_eV": 7.73, "resistivity_times_mean_free_path_along_best_axis_1e-16_ohm_m2": 7.06, "resistivity_times_mean_free_path_along_worst_axis_1e-16_ohm_m2": 24.3}, "ground_state": {"method": "r²SCAN", "program": "dft", "energy_above_hull_meV_per_atom": 40, "magnetic_order": "none"}, "notes_on_the_results": {"notes": ["The plasma frequency is 7.73 eV along c, 3.76 along b and 3.62 along a, with a root mean square of 5.38. On their own k-mesh, these sums have 0.38 states per eV and atom at the Fermi level.", "The resistivity times λ is 7.06 × 10⁻¹⁶ Ω m² along c, 21.2 along b and 24.3 along a, with a harmonic mean of 13.0.", "The remaining notes are on the crystal's structure and ground state.", "The crystal lies 40 meV per atom above another structure of this formula, one from Alexandria in space group P-3m1."]}, "run_times": {"this_property": ["r²SCAN single point with band energies (6 atoms, 420 k-points, bands at 118 k-points): 33 s on 4 vCPUs (Intel Xeon).", "r²SCAN single point with band energies, 2 runs (6 atoms, 420 k-points): 8 s (bands at 326 k-points) and 8 s (bands at 320 k-points) on 16 vCPUs (AMD EPYC).", "BoltzTraP2, band interpolation and Boltzmann transport, 2 runs (6 atoms, 5 bands): 6 s (118 irreducible k-points) and 8 s (326 irreducible k-points) on 4 vCPUs (AMD EPYC).", "Together these used 7.4 vCPU-minutes."]}}